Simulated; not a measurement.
{"series": "Binding of H₂PO₄⁻, to give Ru(III) with n × phosphate, at a net charge of +3 − n", "what_changes": "the number of ligands, n", "about": "These values are gathered from the members' own records, and the series may have further members that aren't given here. A pair of members is compared in the methods that have both. The methods disagree on it if two put it in opposite orders, each by more than any stated margin, and it's otherwise too close to tell if one is within that margin. Signs are counted likewise. A percentage is null where the mean size is within the margin. Agreement between methods doesn't show that they're right.", "quantities": [{"quantity": "log₁₀ K of binding, with 12 outer waters", "methods_and_checks": ["Single points in def2-TZVPD and SMD water, with any CCSD(T) in a local approximation (DLPNO) and near its basis limit, on B3LYP-D4's structures and vibrations of the lowest forms that a learned potential proposed, at 25 °C. Any CCSD(T) has ωB97M-V's outer waters. All methods share their arrangements, which scatter by about 6 kJ/mol a solute, so small differences between members may be chance. Against 553 binding constants that were measured, or follow from measured constants, ωB97M-V's values with 12 outer waters were 2.5 powers of ten off on average (50% of their mean size), with a mean error of +1.8. The other methods' average misses were: PBE0-D3(BJ) 3.3, r²SCAN-D4 2.9, CCSD(T) 2.5 (on 131). Between like-charged cases that differ only in the ion or the ligand, the 2741 changes were off by 67% of their measured mean size, and 92% of the 1754 of a power of ten or more had the right sign. Within one oxidation state, the 2708 changes were off by 67% of their measured mean size, and 92% of the 1736 of a power of ten or more had the right sign. The check of ωB97M-V, whose marks were 2 powers of ten, 50% and 85%, was missed."], "members": [{"member": "n = 1", "note": "[Ru(H₂O)₆]³⁺ + H₂PO₄⁻ ⇌ [Ru(H₂PO₄)(H₂O)₅]²⁺ + H₂O.", "ωB97M-V": 3.1, "PBE0-D3(BJ)": 3.5, "r²SCAN-D4": 2.4}, {"member": "n = 2", "note": "[Ru(H₂PO₄)(H₂O)₅]²⁺ + H₂PO₄⁻ ⇌ [Ru(H₂PO₄)₂(H₂O)₄]⁺ + H₂O.", "ωB97M-V": 2.3, "PBE0-D3(BJ)": 2.1, "r²SCAN-D4": 2.0}, {"member": "n = 3", "note": "[Ru(H₂PO₄)₂(H₂O)₄]⁺ + H₂PO₄⁻ ⇌ [Ru(H₂PO₄)₃(H₂O)₃] + H₂O.", "ωB97M-V": -1.8, "PBE0-D3(BJ)": -1.4, "r²SCAN-D4": -2.4}], "agreement": {"margin": 0.5, "all methods": {"on_each_member's_sign": {"agree": 3, "disagree": 0}, "on_each_pair's_order": {"agree": 2, "disagree": 0, "too_close_to_tell": 1}}, "PBE0-D3(BJ) against ωB97M-V": {"on_each_member's_sign": {"agree": 3, "disagree": 0}, "on_each_pair's_order": {"agree": 3, "disagree": 0}, "mean_difference": 0.2, "mean_absolute_difference_as_percent_of_the_mean_size": 13.9, "mean_absolute_difference_in_changes_between_members_as_percent_of_their_mean_size": 12.2}, "r²SCAN-D4 against ωB97M-V": {"on_each_member's_sign": {"agree": 3, "disagree": 0}, "on_each_pair's_order": {"agree": 2, "disagree": 0, "too_close_to_tell": 1}, "mean_difference": -0.533, "mean_absolute_difference_as_percent_of_the_mean_size": 22.2, "mean_absolute_difference_in_changes_between_members_as_percent_of_their_mean_size": 8.2}}}, {"quantity": "log₁₀ K of binding, with no outer waters", "methods_and_checks": ["Single points in def2-TZVPD and SMD water, with any CCSD(T) in a local approximation (DLPNO) and near its basis limit, on B3LYP-D4's structures and vibrations of the lowest forms that a learned potential proposed, at 25 °C. Each species' form was chosen by ωB97M-V, allowing for outer waters, and so needn't be its lowest without them, or in another method. Against 553 binding constants that were measured, or follow from measured constants, ωB97M-V's values with no outer waters were 9.3 powers of ten off on average (185% of their mean size), with a mean error of +9.3. The other methods' average misses were: PBE0-D3(BJ) 10.0, r²SCAN-D4 10.1, LC-ωPBE-D3(BJ) 10.4, CCSD(T) 9.1 (on 188). Between like-charged cases that differ only in the ion or the ligand, the 2741 changes were off by 121% of their measured mean size, and 93% of the 1754 of a power of ten or more had the right sign. Within one oxidation state, the 2708 changes were off by 120% of their measured mean size, and 93% of the 1736 of a power of ten or more had the right sign. The check of ωB97M-V, whose marks were 2 powers of ten, 50% and 85%, was missed."], "members": [{"member": "n = 1", "note": "[Ru(H₂O)₆]³⁺ + H₂PO₄⁻ ⇌ [Ru(H₂PO₄)(H₂O)₅]²⁺ + H₂O.", "ωB97M-V": 11.6, "PBE0-D3(BJ)": 12.3, "r²SCAN-D4": 12.7, "LC-ωPBE-D3(BJ)": 11.4}, {"member": "n = 2", "note": "[Ru(H₂PO₄)(H₂O)₅]²⁺ + H₂PO₄⁻ ⇌ [Ru(H₂PO₄)₂(H₂O)₄]⁺ + H₂O.", "ωB97M-V": 11.5, "PBE0-D3(BJ)": 11.9, "r²SCAN-D4": 12.4, "LC-ωPBE-D3(BJ)": 11.9}, {"member": "n = 3", "note": "[Ru(H₂PO₄)₂(H₂O)₄]⁺ + H₂PO₄⁻ ⇌ [Ru(H₂PO₄)₃(H₂O)₃] + H₂O.", "ωB97M-V": 7.8, "PBE0-D3(BJ)": 8.1, "r²SCAN-D4": 8.3, "LC-ωPBE-D3(BJ)": 8.0}], "agreement": {"margin": 0.5, "all methods": {"on_each_member's_sign": {"agree": 3, "disagree": 0}, "on_each_pair's_order": {"agree": 2, "disagree": 0, "too_close_to_tell": 1}}, "PBE0-D3(BJ) against ωB97M-V": {"on_each_member's_sign": {"agree": 3, "disagree": 0}, "on_each_pair's_order": {"agree": 2, "disagree": 0, "too_close_to_tell": 1}, "mean_difference": 0.467, "mean_absolute_difference_as_percent_of_the_mean_size": 4.5, "mean_absolute_difference_in_changes_between_members_as_percent_of_their_mean_size": 10.5}, "r²SCAN-D4 against ωB97M-V": {"on_each_member's_sign": {"agree": 3, "disagree": 0}, "on_each_pair's_order": {"agree": 2, "disagree": 0, "too_close_to_tell": 1}, "mean_difference": 0.833, "mean_absolute_difference_as_percent_of_the_mean_size": 8.1, "mean_absolute_difference_in_changes_between_members_as_percent_of_their_mean_size": 15.8}, "LC-ωPBE-D3(BJ) against ωB97M-V": {"on_each_member's_sign": {"agree": 3, "disagree": 0}, "on_each_pair's_order": {"agree": 2, "disagree": 0, "too_close_to_tell": 1}, "mean_difference": 0.133, "mean_absolute_difference_as_percent_of_the_mean_size": 2.6, "mean_absolute_difference_in_changes_between_members_as_percent_of_their_mean_size": 15.8}}}, {"quantity": "the product's shortest bond from the centre to that ligand, in Å", "methods_and_checks": ["B3LYP-D4 in C-PCM water, with no outer waters. Each species' form was chosen by ωB97M-V, allowing for outer waters, and so needn't be its lowest without them, or in another method."], "members": [{"member": "n = 1", "note": "In [Ru(H₂PO₄)(H₂O)₅]²⁺.", "B3LYP-D4": 2.002}, {"member": "n = 2", "note": "In [Ru(H₂PO₄)₂(H₂O)₄]⁺.", "B3LYP-D4": 1.996}, {"member": "n = 3", "note": "In [Ru(H₂PO₄)₃(H₂O)₃].", "B3LYP-D4": 2.01}]}]}